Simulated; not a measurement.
{"formula": "Rb3Sn2(SO4)2Cl3", "space_group": "C2/m", "property": "phonon spectrum", "method": {"name": "harmonic phonons by finite displacements in r²SCAN", "program": "The DFT code for the forces and phonopy 4.13 for the interpolation, with our own scripts for the force constants and sums", "known_error": "In our tests of r²SCAN on insulators without moments, the highest optical frequency at Γ, without any longitudinal shift, was typically 1.3% from the measured one (91 crystals) and the entropy at 298 K 1.2% (62), with nine in ten within about 6 and 4%, but one soft polar mode was 30% too low."}, "notes": ["The force constants are from frozen waves at 6 distinct wavevectors, on a superlattice that is at least 10 Å across.", "The LO–TO splitting is from Born charges and ε∞ found by perturbation theory with r²SCAN.", "The optical frequencies at Γ are without the shift of the longitudinal modes.", "The sums over the modes are given whether or not the crystal survives to each temperature, and leave out anharmonicity and thermal expansion.", "An instability between the calculated wavevectors could be missed, as could a weak one to a uniform strain.", "The Debye temperature is that of a Debye spectrum with the same mean frequency, and can lie far from the usual one, which rests on the sound waves.", "The dispersion's lines are in the reciprocal axes of the conventional cell, and run from Γ up to the wave that doubles the primitive cell. A point with * is interpolated, which is least sure for the lowest branches, and can make a real mode imaginary. At ζ = 0 the longitudinal modes have their shift for that direction.", "Wavevectors q are in the reciprocal axes of the conventional cell.", "The values leave out spin–orbit coupling.", "The remaining notes are on the crystal's structure and ground state.", "The gap in r²SCAN is typically 20 to 30% too narrow, by our tests."], "values": {"has_imaginary_modes": false, "highest_frequency_cm-1": 1259, "optical_frequencies_at_gamma_cm-1": [37, 42, 45, 50, 53, 59, 60, 61, 70, 72, 74, 75, 83, 92, 94, 97, 98, 103, 106, 108, 115, 123, 128, 136, 137, 146, 152, 211, 212, 213, 234, 248, 253, 435, 438, 463, 464, 586, 591, 599, 600, 635, 644, 955, 956, 958, 961, 1126, 1136, 1227, 1241], "highest_longitudinal_frequency_at_gamma_cm-1": 1258, "frequencies_at_zone_boundary_cm-1": {"q = (1, 0, 0)": [19, 22, 27, 31, 39, 46, 46, 54, 56, 62, 63, 69, 70, 74, 80, 88, 91, 95, 97, 98, 100, 106, 108, 122, 129, 133, 139, 140, 148, 150, 208, 216, 234, 237, 252, 253, 435, 439, 463, 464, 590, 591, 599, 600, 644, 644, 956, 958, 960, 961, 1132, 1133, 1240, 1259], "q = (1/2, 1/2, 0)": [24, 45, 49, 51, 54, 55, 56, 56, 57, 62, 70, 74, 75, 77, 85, 86, 91, 92, 94, 110, 120, 121, 130, 131, 133, 136, 138, 139, 154, 155, 198, 203, 222, 230, 253, 257, 432, 432, 476, 480, 583, 584, 608, 608, 634, 634, 950, 950, 1015, 1022, 1120, 1122, 1224, 1227], "q = (1/2, 1/2, 1/2)": [25, 42, 45, 50, 55, 59, 62, 62, 64, 68, 73, 76, 76, 78, 83, 93, 95, 97, 103, 105, 108, 109, 128, 130, 134, 134, 137, 140, 154, 155, 196, 202, 226, 233, 260, 261, 428, 428, 476, 479, 584, 585, 607, 607, 636, 636, 950, 950, 1011, 1016, 1125, 1126, 1224, 1225], "q = (1, 0, 1/2)": [28, 32, 40, 41, 43, 43, 47, 52, 62, 66, 68, 70, 76, 79, 82, 92, 92, 93, 98, 99, 103, 105, 110, 115, 124, 125, 129, 139, 149, 151, 211, 212, 217, 233, 265, 269, 432, 434, 463, 464, 586, 594, 599, 600, 639, 646, 956, 956, 958, 965, 1134, 1152, 1230, 1239], "q = (0, 0, 1/2)": [28, 31, 39, 41, 43, 45, 48, 53, 57, 60, 64, 73, 76, 81, 85, 90, 92, 97, 98, 100, 101, 101, 108, 117, 125, 125, 134, 136, 148, 152, 208, 215, 219, 227, 263, 272, 432, 435, 463, 464, 590, 592, 599, 600, 635, 647, 955, 958, 960, 962, 1143, 1151, 1227, 1237]}, "dispersion_cm-1": {"(ζ, 0, 0)": {"ζ = 0": [0, 0, 0, 37, 42, 45, 53, 53, 59, 60, 63, 70, 74, 75, 82, 83, 92, 94, 97, 97, 103, 106, 109, 123, 128, 133, 135, 142, 146, 152, 211, 213, 234, 237, 252, 253, 435, 439, 463, 464, 590, 591, 599, 600, 643, 644, 955, 958, 960, 961, 1130, 1136, 1241, 1258], "ζ = 1/2*": [12, 12, 22, 34, 36, 46, 53, 54, 59, 60, 62, 68, 72, 75, 82, 86, 91, 95, 97, 98, 101, 106, 109, 123, 129, 133, 137, 141, 147, 151, 209, 215, 234, 237, 252, 253, 435, 439, 463, 464, 590, 591, 599, 600, 643, 644, 955, 958, 960, 961, 1130, 1135, 1241, 1259], "ζ = 1": [19, 22, 27, 31, 39, 46, 46, 54, 56, 62, 63, 69, 70, 74, 80, 88, 91, 95, 97, 98, 100, 106, 108, 122, 129, 133, 139, 140, 148, 150, 208, 216, 234, 237, 252, 253, 435, 439, 463, 464, 590, 591, 599, 600, 644, 644, 956, 958, 960, 961, 1132, 1133, 1240, 1259]}, "(0, ζ, 0)": {"ζ = 0": [0, 0, 0, 37, 42, 45, 50, 59, 60, 61, 64, 70, 72, 75, 83, 89, 92, 95, 97, 103, 106, 108, 115, 123, 128, 135, 137, 146, 151, 152, 212, 213, 234, 248, 251, 253, 435, 438, 464, 472, 586, 591, 600, 602, 635, 644, 956, 958, 961, 1025, 1126, 1136, 1227, 1241], "ζ = 1/2*": [24, 45, 50, 50, 54, 54, 56, 57, 57, 61, 70, 75, 76, 76, 85, 86, 91, 92, 94, 110, 120, 121, 129, 131, 133, 137, 137, 139, 154, 155, 198, 203, 222, 230, 253, 257, 432, 432, 476, 480, 583, 584, 608, 608, 634, 634, 950, 950, 1015, 1022, 1121, 1122, 1224, 1226], "ζ = 1": [19, 22, 27, 31, 39, 46, 46, 54, 56, 62, 63, 69, 70, 74, 80, 88, 91, 95, 97, 98, 100, 106, 108, 122, 129, 133, 139, 140, 148, 150, 208, 216, 234, 237, 252, 253, 435, 439, 463, 464, 590, 591, 599, 600, 644, 644, 956, 958, 960, 961, 1132, 1133, 1240, 1259]}, "(0, 0, ζ)": {"ζ = 0": [0, 0, 0, 37, 42, 45, 52, 53, 59, 60, 63, 70, 73, 74, 77, 83, 92, 94, 97, 97, 103, 106, 109, 120, 123, 128, 135, 144, 146, 159, 211, 213, 216, 234, 253, 271, 435, 438, 463, 464, 590, 591, 599, 600, 636, 644, 955, 958, 961, 962, 1136, 1153, 1227, 1241], "ζ = 1/4*": [17, 19, 32, 38, 44, 46, 50, 56, 57, 59, 65, 68, 75, 79, 80, 84, 91, 93, 98, 100, 102, 107, 109, 116, 123, 127, 135, 139, 149, 155, 209, 214, 217, 231, 258, 272, 434, 436, 463, 464, 590, 592, 599, 600, 636, 646, 955, 958, 960, 962, 1139, 1153, 1227, 1239], "ζ = 1/2": [28, 31, 39, 41, 43, 45, 48, 53, 57, 60, 64, 73, 76, 81, 85, 90, 92, 97, 98, 100, 101, 101, 108, 117, 125, 125, 134, 136, 148, 152, 208, 215, 219, 227, 263, 272, 432, 435, 463, 464, 590, 592, 599, 600, 635, 647, 955, 958, 960, 962, 1143, 1151, 1227, 1237]}}, "density_of_states": {"bin_width_cm-1": 100, "percent_of_modes": [34, 22, 11, 0, 7, 4, 7, 0, 0, 6, 2, 4, 4]}, "mean_frequency_cm-1": 335, "mean_frequency_by_element_cm-1": {"Rb": 73, "Sn": 102, "S": 671, "Cl": 123, "O": 488}, "debye_temperature_of_the_mean_frequency_K": 644, "widest_gap_cm-1": 301, "branch_groups": [{"branches": 30, "range_cm-1": [0, 159], "kinetic_energy_percent": {"Rb": 30, "Cl": 25, "O": 24, "Sn": 16}}, {"branches": 6, "range_cm-1": [196, 273], "kinetic_energy_percent": {"O": 46, "Cl": 27, "Sn": 19}}, {"branches": 2, "range_cm-1": [428, 439], "kinetic_energy_percent": {"O": 99}}, {"branches": 2, "range_cm-1": [463, 480], "kinetic_energy_percent": {"O": 99}}, {"branches": 4, "range_cm-1": [582, 609], "kinetic_energy_percent": {"O": 77, "S": 23}}, {"branches": 2, "range_cm-1": [632, 647], "kinetic_energy_percent": {"O": 81, "S": 18}}, {"branches": 4, "range_cm-1": [948, 1028], "kinetic_energy_percent": {"O": 74, "S": 26}}, {"branches": 2, "range_cm-1": [1120, 1155], "kinetic_energy_percent": {"O": 62, "S": 37}}, {"branches": 2, "range_cm-1": [1223, 1259], "kinetic_energy_percent": {"O": 55, "S": 45}}], "zero_point_energy_meV_per_atom": 62.4, "vibrational_free_energy_meV_per_atom": {"50 K": 61, "100 K": 56, "200 K": 36, "298 K": 8, "600 K": -115, "1000 K": -333}, "vibrational_entropy_J_per_K_mol_atoms": {"50 K": 5.8, "100 K": 13.4, "200 K": 24.0, "298 K": 31.3, "600 K": 46.1, "1000 K": 58.0}, "isochoric_heat_capacity_J_per_K_mol_atoms": {"50 K": 8.6, "100 K": 13.3, "200 K": 17.2, "298 K": 19.4, "600 K": 22.7, "1000 K": 24.0}, "isochoric_specific_heat_at_298_K_J_per_g_K": 0.44, "mean_on_site_force_constant_N_per_m": {"Rb": 31, "Sn": 121, "S": 1214, "Cl": 41, "O": 347}, "rms_displacement_along_one_axis_at_298_K_Å": {"Rb": 0.164, "Sn": 0.151, "S": 0.127, "Cl": 0.193, "O": 0.158}, "rms_displacement_along_one_axis_at_0_K_Å": {"Rb": 0.056, "Sn": 0.048, "S": 0.048, "Cl": 0.073, "O": 0.07}, "rms_displacement_by_axis_at_298_K_Å": {"Rb": {"a": 0.165, "b": 0.171, "c": 0.151}, "Sn": {"a": 0.145, "b": 0.148, "c": 0.156}, "S": {"a": 0.139, "b": 0.114, "c": 0.126}, "Cl": {"a": 0.231, "b": 0.177, "c": 0.168}, "O": {"a": 0.161, "b": 0.152, "c": 0.159}}}, "structure": {"cell": {"a": 21.33, "b": 5.209, "c": 6.977, "beta": 95.84}, "sites": [["Rb", "2a", 0, 0, 0], ["Rb", "4i", 0.2043, 0, 0.2385], ["Sn", "4i", 0.4149, 0, 0.41], ["S", "4i", 0.1734, 0, 0.7362], ["Cl", "2c", 0, 0, 0.5], ["Cl", "4i", 0.4099, 0, 0.7692], ["O", "4i", 0.1239, 0, 0.8659], ["O", "4i", 0.2368, 0, 0.8364], ["O", "8j", 0.1668, 0.2315, 0.6049]], "relaxed_in": "r²SCAN", "starting_structure": "a calculated one from the Open Quantum Materials Database"}, "ground_state": {"method": "r²SCAN", "program": "dft", "energy_above_hull_meV_per_atom": 42, "magnetic_order": "none"}, "notes_on_the_results": {"notes": ["The zone's boundary is listed only where a wave doubles the cell. The softest mode there has 45% of its kinetic energy on Sn, 23% on Rb and 18% on O, and moves the atoms mostly along b."]}, "run_times": {"this_property": ["r²SCAN single point (18 atoms, 48 k-points): 20 s on 4 vCPUs (Intel Xeon).", "r²SCAN single point, 148 runs: from 7 s (18 atoms, 48 k-points) to 83 s (36 atoms, 24 k-points) on 16 vCPUs, summing to 68 min.", "r²SCAN DFPT permittivity and Born charges with their ground state (18 atoms, 30 k-points, further k-points of its own for the field's response): 34 s on 16 vCPUs (Intel Xeon).", "phonopy, phonon spectrum and thermal properties from given force constants (18 atoms): 6 s on 4 vCPUs (AMD EPYC).", "phonopy, phonon density of states from given force constants (18 atoms): 3 s on 4 vCPUs (AMD EPYC).", "phonopy, phonon dispersion from given force constants (18 atoms): 2 s on 4 vCPUs (AMD EPYC).", "Together these used 18 vCPU-hours."]}}